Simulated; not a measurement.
{"formula": "ZrNiP2", "space_group": "Pnma", "property": "plasma frequency and Fermi velocity", "method": {"name": "r²SCAN", "program": "The DFT code and BoltzTraP2 26.3.1", "known_error": "In our tests on 28 metals, its plasma frequencies missed the measured ones by 13% in the median and were mostly too high, most of all in the magnets Fe and FeSn, at 1.7 and 2.6 times the measured."}, "notes": ["BoltzTraP2 interpolated the bands from 390 irreducible k-points. The sums over the Fermi surface are at 300 K, without spin–orbit coupling. The plasma frequency is Drude's, unscreened. All electrons are taken to have one mean free path λ, which isn't calculated. Correlations that make electrons heavier are left out."], "caution": "The crystal's structure or ground state is in some doubt; see the notes after the results.", "values": {"plasma_frequency_eV": 2.93, "rms_fermi_velocity_1e5_m_per_s": 3.49, "resistivity_times_mean_free_path_1e-16_ohm_m2": 20.8, "lowest_plasma_frequency_eV": 2.7, "highest_plasma_frequency_eV": 3.32, "resistivity_times_mean_free_path_along_best_axis_1e-16_ohm_m2": 16.4, "resistivity_times_mean_free_path_along_worst_axis_1e-16_ohm_m2": 24.8}, "structure": {"cell": {"a": 5.704, "b": 3.507, "c": 12.155}, "sites": [["Zr", "4c", 0.0126, 0.25, 0.1523], ["Ni", "4c", 0.0174, 0.25, 0.3967], ["P", "4c", 0.143, 0.25, 0.695], ["P", "4c", 0.2717, 0.25, 0.9551]], "relaxed_in": "r²SCAN", "starting_structure": "a calculated one from the Alexandria database"}, "ground_state": {"method": "r²SCAN", "program": "dft", "energy_above_hull_meV_per_atom": 84, "magnetic_order": "none"}, "notes_on_the_results": {"notes": ["The plasma frequency is 3.32 eV along b, 2.72 along a and 2.70 along c, with a root mean square of 2.93. On their own k-mesh, these sums have 0.41 states per eV and atom at the Fermi level.", "The resistivity times λ is 16.4 × 10⁻¹⁶ Ω m² along b, 23.2 along a and 24.8 along c, with a harmonic mean of 20.8.", "The remaining notes are on the crystal's structure and ground state.", "Another structure of this formula, one from the Materials Project in space group P4/nmm, lies 59 meV per atom below the crystal."]}, "run_times": {"this_property": ["r²SCAN single point with band energies, 5 runs (16 atoms, 216 k-points): from 9 s (bands at 66 k-points) to 38 s (bands at 320 k-points) on 16 vCPUs, summing to 2.1 min.", "BoltzTraP2, band interpolation and Boltzmann transport, 3 runs (16 atoms, 9 bands): from 4 s (66 irreducible k-points) to 5 s (390 irreducible k-points) on 4 vCPUs (AMD EPYC), summing to 13 s.", "Together these used 34 vCPU-minutes."]}}